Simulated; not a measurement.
{"formula": "La2MgPd4Sn3", "space_group": "P-4m2", "property": "Mössbauer parameters", "of": {"nucleus": "119Sn"}, "method": {"name": "r²SCAN", "program": "dft", "known_error": "In our tests its isomer shifts missed 27 measured ones by 0.12 mm/s on average, and its splittings were typically a quarter off, and too large for tin(II)."}, "notes": ["The parameters are for atoms at rest. Velocities are for the γ ray of 23.87 keV. The splitting has the sign of eQVzz, for the excited level's tabulated quadrupole moment Q of −132 mb (Stone, IAEA, INDC(NDS)-0833, 2021). A site's number counts its element's sites in the structure's order.", "The isomer shift is against CaSnO₃ or SnO₂, from the density at the nucleus by a straight line that is fitted to the measured shifts of 27 sites. How well it ranks similar crystals hasn't been tested.", "Spin–orbit coupling is left out, which can move the gradients at and beside Sn. In our tests it moved some heavy elements' by next to nothing, and Bi's in Bi₂Se₃ by over half."], "structure": {"cell": {"a": 4.593, "c": 10.663}, "sites": [["La", "2g", 0, 0.5, 0.2606], ["Mg", "1a", 0, 0, 0], ["Pd", "1c", 0.5, 0.5, 0.5], ["Pd", "1d", 0, 0, 0.5], ["Pd", "2g", 0, 0.5, 0.8731], ["Sn", "1b", 0.5, 0.5, 0], ["Sn", "2g", 0, 0.5, 0.6287]], "relaxed_in": "r²SCAN", "starting_structure": "a calculated one from the Alexandria database"}, "values": {"sites": {"Sn1": {"isomer_shift_mm_per_s": 1.62, "quadrupole_splitting_mm_per_s": -0.06, "Vzz_1e21_V_per_m2": 0.77, "asymmetry": 0, "Vzz_axis": "along c"}, "Sn2": {"isomer_shift_mm_per_s": 1.71, "quadrupole_splitting_mm_per_s": 0.11, "Vzz_1e21_V_per_m2": -1.27, "asymmetry": 0.65, "Vzz_axis": "at right angles to c"}}, "mean_isomer_shift_mm_per_s": 1.68}, "ground_state": {"method": "r²SCAN", "program": "dft", "energy_above_hull_meV_per_atom": 22, "magnetic_order": "none"}, "notes_on_the_results": {"notes": ["By Löwdin's projections, Sn1's valence shell holds 1.43 s and 3.29 p electrons, of which the p orbital along the axis of Vzz holds 1.03 electrons, and the two across it 1.13 each on average; Sn2's valence shell holds 1.37 s and 2.94 p electrons, of which the p orbital along the axis of Vzz holds 1.00 electrons, and the two across it 0.97 each on average. These counts move charge from anions to cations, so they compare only between sites with like neighbours, and to about 0.03 electron. In our tests an imbalance of under 0.2 electron followed the gradient poorly. In a few test crystals an s electron was worth about +3.6 mm/s of shift, and a p electron −0.4."]}, "run_times": {"this_property": ["r²SCAN single point with electric field gradients (10 atoms, 1,690 k-points): 37 s on 16 vCPUs (AMD EPYC).", "r²SCAN single point with electric field gradients (10 atoms, 784 k-points): 66 s on 4 vCPUs (AMD EPYC).", "r²SCAN single point (10 atoms, 384 k-points): 47 s on 4 vCPUs (AMD EPYC).", "Together these used 17 vCPU-minutes."]}}